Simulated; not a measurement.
{"subject": "Diffusion of one W adatom on Ru(0001) with Sn in a quarter of its top layer", "series": ["Adatoms on Ru(0001) with Sn in a quarter of its top layer, in which the adatom changes", "W adatoms on Ru(0001), with a solute in a quarter of its top layer, in which the solute changes"], "substrate": "The cell has Ru₆₀Sn₄ and one adatom, in 10.76 × 10.76 Å at 60°, and is 21.9 Å high. It was cut from the hcp crystal (a = 2.691 Å in PBEsol, and r²SCAN+rVV10's c/a of 1.577), with close-packed rows along x, and its lowest 32 atoms are held. The added element's arrangement is a chosen model, p(2×2), and wasn't compared with others, such as mixed, clustered or misfitted ones. The clean slab was relaxed in each semilocal method, also from one random shake, which found nothing lower by over 0.02 eV. No other reconstruction was tried, whatever the real face does.", "method": {"PBEsol": "Plane-wave PAW in the DFT code, with a cutoff of 420 eV (the middle of a smooth one), 3 × 3 k-points centred on Γ, Gaussian smearing of 0.15 eV extrapolated to zero, and a dipole correction. Spin is collinear, with a free moment. Each site and saddle is converged to 0.03 eV/Å on DFT's own forces, and each saddle's DFT curvature along its path is negative or nearly zero, unless a doubt says otherwise. Forces had an SCF tolerance of 1e-6 eV an atom, which is looser than the default. Each energy had the default, and the program's search for lower electronic states. In a magnetic slab that search keeps the order of the slab's moments.", "r²SCAN+rVV10": "Converged in the same way at its own lattice constant (+0.2%), with a cutoff of 450 eV. Its points began at PBEsol's, and it had no search of its own for other sites or paths.", "RPBE": "Converged in the same way at its own lattice constant (+1.6%), with a cutoff of 420 eV. Its points began at PBEsol's, and it had no search of its own for other sites or paths.", "search": "The learned potential PET-MAD-S v1.6.0 and then PET-OMAD-S v1.0.0, corrected to this case's 28 PBEsol points, proposed the structures. From 9 unlike places it found 2 sites and traced 1 path between sites, and 1 exchange with one surface atom, of which DFT followed the lowest if it came within about 0.6 eV of the hops. Every energy here is DFT's, but which sites a saddle joins, and the stability of each point in other directions, rest on that corrected potential.", "left_out": "The energies have no zero-point or thermal part, and no spin–orbit coupling. The cell is neutral, and the surface has no defects but those named."}, "known_errors": ["No measurement on a strained, capped, alloyed or partly covered metal was compared. Against 87 measured barriers on flat faces, mostly of metals, r²SCAN+rVV10's median error is 26% (0.08 eV), more often too high than too low, which misses our mark of 20%. Between cases that share an adatom or a substrate and differ by over 0.1 eV, it has the right order in 169 of 186 pairs, with a mean error of 47% of the mean difference. The measurements have errors too, and those of different laboratories sometimes differ severalfold. On the 67 that all three have, the median errors are 25% in r²SCAN+rVV10, 26% in PBEsol and 19% in RPBE.", "Against 26 measured adsorption energies of metal atoms, nearly all on metals, r²SCAN+rVV10's median error is 26% (0.53 eV; always guessing the measured median gives 15%), and it binds too strongly in 21. That misses our mark of 10%.", "A harder search from other starts, begun on another potential, was made for 24 random cases of this sort. It changed none of 31 barriers by over 0.03 eV, and 2 more had a value in only one of the searches. Rearranged structures are only met by chance, and it met one over 0.1 eV below the usual search's lowest in 1 of those cases. In one its lowest site was 1.6 eV (20%) higher.", "In 15 random cases on flat metals, two more layers with a finer k-mesh and more vacuum changed barriers by a mean of 0.01 eV (2% of their mean size) and at most 0.03 eV, and adsorption energies by a mean of 0.04 eV (1% or less of their mean size) and at most 0.14 eV. In 1 case the larger cell gave no barrier. In one more the two cells' lowest sites were unlike structures, 2.8 eV apart.", "In 11 random cases on flat metals, a wider cell changed barriers by a mean of 0.01 eV (3% of their mean size) and at most 0.07 eV, and adsorption energies by a mean of 0.04 eV (1% of their mean size) and at most 0.11 eV. In one more the two cells' lowest sites were unlike structures, 1.1 eV apart."], "meanings": "An adsorption energy is from the clean slab and the free atom, and is negative where the atom binds. A barrier for hopping is the highest saddle on the lowest route that was found from the adatom's lowest site to a copy of it, less that site's energy. A structure counts as rearranged, and not as a site, if an atom of the slab has left its place, or if the adatom lies over 2 Å below where it would touch the slab from above (by covalent radii). In an exchange the adatom takes a surface atom's place, and that atom becomes the adatom. Its barrier also counts from the lowest site.", "doubts": ["Some of these results are doubtful; see the notes after them."], "energies_eV": {"barrier for hopping, in the easiest direction": {"PBEsol": 1.947, "r²SCAN+rVV10": 1.97, "RPBE": 1.81}, "barrier for exchange with a surface atom": {"PBEsol": 2.089, "r²SCAN+rVV10": 1.985, "RPBE": 1.823}, "adsorption energy": {"PBEsol": -7.083, "r²SCAN+rVV10": -6.086, "RPBE": -5.761}, "energy after an exchange, from the adatom's lowest site": {"PBEsol": -2.273}}, "agreement_between_methods": ["The barrier for hopping spans 0.160 eV among these 3 methods, or 8% of their mean size.", "The adsorption energy spans 1.322 eV among these 3 methods, or 21% of their mean size.", "Of the easiest hop and exchange, the easiest hop is lower in PBEsol, while the two lie within 0.02 eV in r²SCAN+rVV10 and RPBE.", "They agree on the sign of each energy that more than one of them gives."], "rates_per_second": {"about": "At 25, 100, 250 and 400 °C, for crossing one copy of that saddle from the site that its barrier counts from, by transition-state theory with no tunnelling or recrossing. Every method takes PBEsol's prefactors, which treat the adatom alone, on a held slab, as a quantum harmonic oscillator. The prefactors haven't been checked against measurements, and an error of 0.1 eV in a barrier changes a rate 49-fold at 25 °C and 5.6-fold at 400 °C.", "hopping, in the easiest direction": {"prefactor": "2.9e12, 2.9e12, 2.9e12, 2.9e12 (from vibrations of 3.2, 3.2 and 5.7 THz at the site, and 3.7 and 5.6 THz across the saddle)", "PBEsol": "3.5e-21, 1.5e-14, 5.0e-7, 7.6e-3", "r²SCAN+rVV10": "1.4e-21, 7.1e-15, 3.0e-7, 5.1e-3", "RPBE": "7.3e-19, 1.0e-12, 1.0e-5, 8.0e-2", "fastest_over_slowest": "5.1e2, 1.4e2, 35, 16"}, "exchange with a surface atom": {"prefactor": "2.9e12, 2.9e12, 2.9e12, 2.9e12 (assumed to be that for hopping in the easiest direction, so these rates may be tenfold off or more)", "PBEsol": "1.4e-23, 1.8e-16, 2.2e-8, 6.6e-4", "r²SCAN+rVV10": "8.1e-22, 4.5e-15, 2.2e-7, 3.9e-3", "RPBE": "4.4e-19, 6.9e-13, 7.9e-6, 6.4e-2", "fastest_over_slowest": "3.1e4, 3.9e3, 3.7e2, 98"}}, "routes_in_PBEsol": {"barrier for hopping, in the easiest direction": "Routes of this height span the whole plane. On the corrected potential one of them has 2 moves, of 3.1 and 3.1 Å, and advances by (2.7, -4.7) Å.", "barrier for exchange with a surface atom": "On the corrected potential the Sn atom that is pushed out ends 5.1 Å from where the adatom was."}, "sites_and_saddles_in_PBEsol": {"lowest site": {"place": "an hcp hollow (above an atom of the second layer)", "nearest_neighbours_A": "3 Ru at 2.32", "height_over_the_clean_slab's_outermost_atom_A": 1.15, "most_displaced_atom_of_the_slab": "Ru, by 0.17 Å", "adatom's_Bader_charge_e": 0.43, "adatom's_Hirshfeld_moment_muB": 0.0, "change_in_the_work_function_eV": -0.51, "atoms_around_the_adatom_A": "W 0.00 0.00 0.00; Ru 1.45 -0.84 -1.60; Ru -1.45 -0.84 -1.60; Ru 0.00 1.68 -1.61; Sn -2.73 1.57 -1.12; Sn 2.73 1.57 -1.12; Sn 0.00 -3.16 -1.13; Ru 0.00 0.00 -3.77"}, "saddle of the hop": {"energy_over_the_lowest_site_eV": 1.947, "place": "0.5 Å from a bridge", "nearest_neighbours_A": "1 Ru at 2.19, 1 Ru at 2.57", "height_over_the_clean_slab's_outermost_atom_A": 1.18, "most_displaced_atom_of_the_slab": "Sn, by 0.46 Å", "adatom's_Bader_charge_e": 0.36, "adatom's_Hirshfeld_moment_muB": 0.0, "change_in_the_work_function_eV": -0.43, "adatom's_rough_share_of_the_motion_along_the_path": 0.83, "atoms_around_the_adatom_A": "W 0.00 0.00 0.00; Ru 1.16 0.01 -1.86; Ru -0.51 -2.03 -1.49; Sn -2.28 0.06 -1.28; Ru -0.50 2.15 -1.61; Sn 3.55 0.03 -0.78; Ru 2.26 -2.37 -1.74; Ru 2.31 2.42 -1.68; Ru -0.50 0.81 -3.82"}, "saddle of the exchange": {"energy_over_the_lowest_site_eV": 2.089, "nearest_neighbours_A": "2 Ru at 2.26", "height_over_the_clean_slab's_outermost_atom_A": 0.88, "most_displaced_atom_of_the_slab": "Sn, by 1.86 Å, with its neighbours 2 Ru at 2.62, 1 W at 2.68 Å", "adatom's_Bader_charge_e": 0.47, "adatom's_Hirshfeld_moment_muB": 0.15, "cell's_moment_muB": 0.09, "change_in_the_work_function_eV": -0.29, "adatom's_rough_share_of_the_motion_along_the_path": 0.65, "atoms_around_the_adatom_A": "W 0.00 0.00 0.00; Ru -1.45 1.02 -1.40; Ru 1.46 1.02 -1.40; Sn 0.00 -2.64 0.49; Ru -2.42 -1.45 -1.36; Ru 2.43 -1.45 -1.36; Ru 0.00 3.30 -1.40; Ru -1.32 -0.63 -3.49; Ru 1.32 -0.63 -3.49; Ru 0.00 1.74 -3.51"}, "end of the exchange": {"energy_over_the_lowest_site_eV": -2.273, "nearest_neighbours_A": "3 Ru at 2.60, 2 Ru at 2.63, 2 Ru at 2.65, 2 Ru at 2.68", "height_over_the_clean_slab's_outermost_atom_A": -0.52, "most_displaced_atom_of_the_slab": "Sn, by 3.23 Å, with its neighbours 2 Ru at 2.65, 1 Ru at 2.89 Å", "place": "in the place of the atom that it pushed out", "adatom's_Bader_charge_e": 0.75, "adatom's_Hirshfeld_moment_muB": 0.0, "change_in_the_work_function_eV": 0.04, "atoms_around_the_adatom_A": "W 0.00 0.00 0.00; Ru -1.33 0.77 -2.09; Ru 1.34 0.76 -2.10; Ru 0.01 -1.54 -2.10; Ru -2.63 -0.03 -0.02; Ru -1.29 2.30 -0.02; Ru 1.31 2.30 -0.02; Ru -1.33 -2.29 -0.02; Ru 2.68 0.06 -0.02; Ru 1.29 -2.35 -0.02; Sn 2.40 -1.39 2.18; Ru 0.01 3.11 -2.07; Ru -2.69 -1.56 -2.07; Ru 2.71 -1.56 -2.07"}, "other site 1": {"energy_over_the_lowest_site_eV": 0.301, "place": "an fcc hollow (above no atom of the second layer)", "nearest_neighbours_A": "3 Ru at 2.32", "height_over_the_clean_slab's_outermost_atom_A": 1.18, "most_displaced_atom_of_the_slab": "Ru, by 0.26 Å", "adatom's_Bader_charge_e": 0.45, "adatom's_Hirshfeld_moment_muB": 0.0, "change_in_the_work_function_eV": -0.45, "atoms_around_the_adatom_A": "W 0.00 0.00 0.00; Ru 1.50 0.86 -1.55; Ru -1.50 0.86 -1.54; Ru 0.00 -1.73 -1.54; Sn -2.72 -1.57 -1.15; Sn 2.72 -1.57 -1.16; Sn 0.00 3.14 -1.16; Ru 0.00 1.55 -3.80; Ru 1.34 -0.77 -3.80; Ru -1.34 -0.77 -3.80"}}, "clean_surface": {"work_function_eV": {"PBEsol": 4.64, "r²SCAN+rVV10": 4.7, "RPBE": 4.37}, "top_layer's_d_band_centre_from_the_Fermi_level_eV": {"PBEsol": {"Ru": -1.47}}, "largest_Hirshfeld_moment_of_an_atom_muB": {"PBEsol": 0.0, "r²SCAN+rVV10": 0.63, "RPBE": 0.0}}, "free_atom": {"moment_muB": {"PBEsol": 6.0, "r²SCAN+rVV10": 6.0, "RPBE": 6.0}, "note": "Each is that method's lowest state, while the real atom has 4 unpaired electrons (by ASE's table)."}, "notes_on_the_results": {"doubts": ["The clean slab is magnetic in r²SCAN+rVV10 (up to 0.63 μB on an atom), but not in PBEsol and RPBE. That magnetism may be an error of the functional, which its values then carry."]}, "run_times": ["r²SCAN+rVV10 relaxation of a bulk metal in the DFT code (2 atoms): 12 s on 8 vCPUs (AMD EPYC).", "r²SCAN+rVV10 relaxation of a clean slab (64 atoms): 937 s on 16 vCPUs (AMD EPYC).", "PBEsol relaxation of a bulk metal in the DFT code (2 atoms): 8 s on 8 vCPUs (AMD EPYC).", "PBEsol relaxation of a clean slab, 2 runs (64 atoms): 33 to 207 s each on 16 vCPUs (AMD EPYC).", "search for sites and paths on the learned potential PET-MAD-S v1.6.0 (65 atoms): 239 s on 8 vCPUs (Intel Xeon).", "PBEsol single points that steer the search in the DFT code, 7 runs (65 atoms): 122 to 322 s each on 16 vCPUs (AMD EPYC, AMD EPYC 9755, Intel Xeon, Intel Xeon 6975P-C).", "search for sites and paths on the learned potential PET-OMAD-S v1.0.0, corrected to the DFT points so far, 2 runs (65 atoms): 245 to 319 s each on 8 vCPUs (AMD EPYC).", "PBEsol points that settle a minimum, and its search for lower states, in the DFT code, 3 runs (65 atoms): 281 to 489 s each on 16 vCPUs (AMD EPYC, Intel Xeon 6975P-C).", "PBEsol points that settle a saddle, and its search for lower states, in the DFT code, 2 runs (65 atoms): 733 to 1,430 s each on 16 vCPUs (Intel Xeon).", "PBEsol single point of a clean slab, with the search for lower states, in the DFT code (64 atoms): 202 s on 16 vCPUs (AMD EPYC).", "PBEsol states of a free atom in the DFT code (1 atoms): 13 s on 8 vCPUs (AMD EPYC).", "PBEsol single points for the adatom's vibrations in the DFT code, 2 runs (65 atoms): 149 to 155 s each on 16 vCPUs (Intel Xeon).", "r²SCAN+rVV10 single point of a clean slab, with the search for lower states, in the DFT code (64 atoms): 313 s on 16 vCPUs (AMD EPYC).", "r²SCAN+rVV10 states of a free atom in the DFT code (1 atoms): 31 s on 8 vCPUs (AMD EPYC).", "r²SCAN+rVV10 points that settle a minimum, and its search for lower states, in the DFT code (65 atoms): 478 s on 16 vCPUs (AMD EPYC).", "r²SCAN+rVV10 points that settle a saddle, and its search for lower states, in the DFT code, 2 runs (65 atoms): 1,420 to 3,468 s each on 16 vCPUs (AMD EPYC 9755, Intel Xeon).", "RPBE relaxation of a bulk metal in the DFT code (2 atoms): 8 s on 8 vCPUs (AMD EPYC).", "RPBE relaxation of a clean slab, 2 runs (64 atoms): 60 to 237 s each on 16 vCPUs (AMD EPYC).", "RPBE single point of a clean slab, with the search for lower states, in the DFT code (64 atoms): 210 s on 16 vCPUs (AMD EPYC).", "RPBE states of a free atom in the DFT code (1 atoms): 13 s on 8 vCPUs (AMD EPYC).", "RPBE points that settle a minimum, and its search for lower states, in the DFT code (65 atoms): 322 s on 16 vCPUs (AMD EPYC).", "RPBE points that settle a saddle, and its search for lower states, in the DFT code, 2 runs (65 atoms): 765 to 1,385 s each on 16 vCPUs (Intel Xeon, Intel Xeon 6975P-C)."]}